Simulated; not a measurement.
{"formula": "C11H13ClN2O", "space_group": "P-1", "property": "relaxed structure and formation energy", "method": {"name": "r²SCAN+rVV10", "program": "dft", "known_error": "On molecular and organic crystals with hydrogen in our tests, none with a Hubbard U, it put 14 formation energies 0.1 eV per atom below their measured enthalpies, and made volumes 5% too small, on average. Its competing phases and elements may have used any of our builds. Put on one zero, their energies agreed within 0.13 meV per atom in nine of ten, but about one magnetic run in fifty ended in another state."}, "notes": ["The hull is built from a list of measured and predicted phases of these elements, in the same method. Most of those were relaxed by a learned potential and then loosely by DFT, which in a few left the potential's cell as it was.", "The formation energy leaves out zero-point energy, which matters with so much hydrogen, and in our tests those of compounds rich in N–H bonds lay 0.06 to 0.19 eV per atom below their measured enthalpies.", "The cohesive energy is relative to free atoms, and not to free molecules.", "An organic compound can lie far above the hull and still keep, since its bonds change only over high barriers.", "The groups are judged by their atoms' distances, and leave out bonds to metals.", "A label such as C1 counts that element's sites, in the structure's order.", "The formation energy is relative to graphite, H₂ molecules, O₂ molecules, N₂ molecules and Cl₂ molecules.", "Our list of phases has no other structure of this formula, so none was compared.", "In a crystal of molecules, the gap in r²SCAN+rVV10 was typically 35 to 45% narrower than by G₀W₀ in our tests."], "structure": {"cell": {"a": 7.035, "b": 8.569, "c": 9.625, "alpha": 104.89, "beta": 105.8, "gamma": 99.97}, "sites": [["C", "2i", 0.0116, 0.1385, 0.2117], ["C", "2i", 0.023, 0.4664, 0.2176], ["C", "2i", 0.0935, 0.6661, 0.9135], ["C", "2i", 0.1002, 0.8303, 0.9171], ["C", "2i", 0.1297, 0.27, 0.3425], ["C", "2i", 0.1372, 0.4364, 0.3476], ["C", "2i", 0.2377, 0.8519, 0.4226], ["C", "2i", 0.2562, 0.5739, 0.4874], ["C", "2i", 0.296, 0.7482, 0.5217], ["C", "2i", 0.4103, 0.8128, 0.6777], ["C", "2i", 0.4503, 0.3073, 0.1155], ["H", "2i", 0.0043, 0.0108, 0.2109], ["H", "2i", 0.0199, 0.5925, 0.2194], ["H", "2i", 0.0733, 0.8416, 0.3876], ["H", "2i", 0.1828, 0.6408, 1.0126], ["H", "2i", 0.1938, 0.9327, 1.0189], ["H", "2i", 0.2141, 0.2418, 0.4414], ["H", "2i", 0.2808, 0.8154, 0.3204], ["H", "2i", 0.3163, 0.9835, 0.4843], ["H", "2i", 0.292, 0.3078, 0.1043], ["H", "2i", 0.336, 0.4305, 0.6423], ["H", "2i", 0.4552, 0.1928, 0.0369], ["H", "2i", 0.4281, 0.0522, 0.7416], ["H", "2i", 0.5245, 0.4147, 0.0916], ["O", "2i", 0.5049, 0.0341, 0.2272], ["N", "2i", 0.3489, 0.5411, 0.6156], ["N", "2i", 0.4373, 0.6858, 0.7318], ["Cl", "2i", 0.3289, 0.2464, 0.7378]], "relaxed_in": "r²SCAN+rVV10", "before_relaxation": {"source": "a measured one from the Crystallography Open Database", "space_group": "P-1", "cell": {"a": 7.348, "b": 8.642, "c": 9.832, "alpha": 103.7, "beta": 109.61, "gamma": 97.53}, "sites": [["C", "2i", 0.0043, 0.1503, 0.2141], ["C", "2i", 0.0095, 0.4681, 0.2201], ["C", "2i", 0.104, 0.6572, 0.9093], ["C", "2i", 0.1066, 0.8167, 0.9119], ["C", "2i", 0.1209, 0.2736, 0.3439], ["C", "2i", 0.1268, 0.4368, 0.3489], ["C", "2i", 0.2202, 0.8451, 0.422], ["C", "2i", 0.2493, 0.5698, 0.4885], ["C", "2i", 0.2879, 0.7394, 0.5223], ["C", "2i", 0.4114, 0.7978, 0.6732], ["C", "2i", 0.4301, 0.3219, 0.119], ["H", "2i", 0.0013, 0.042, 0.2127], ["H", "2i", 0.0074, 0.5758, 0.2211], ["H", "2i", 0.0809, 0.839, 0.3971], ["H", "2i", 0.1794, 0.6337, 0.9956], ["H", "2i", 0.1839, 0.9015, 0.9995], ["H", "2i", 0.1966, 0.2482, 0.429], ["H", "2i", 0.2438, 0.8072, 0.3308], ["H", "2i", 0.2928, 0.9564, 0.4743], ["H", "2i", 0.2972, 0.3235, 0.1129], ["H", "2i", 0.339, 0.459, 0.635], ["H", "2i", 0.4285, 0.224, 0.0474], ["H", "2i", 0.43, 0.03, 0.74], ["H", "2i", 0.4834, 0.4158, 0.0964], ["O", "2i", 0.4978, 0.0525, 0.2328], ["N", "2i", 0.3506, 0.5343, 0.6148], ["N", "2i", 0.4471, 0.6745, 0.729], ["Cl", "2i", 0.3568, 0.2401, 0.7352]]}}, "values": {"formation_energy_eV_per_atom": -0.173, "energy_above_hull_meV_per_atom": 193, "cohesive_energy_eV_per_atom": 4.78, "band_gap_eV": 3.25, "gap_is_direct": true, "least_direct_gap_eV": 3.25, "density_g_per_cm3": 1.43, "volume_Å3_per_atom": 9.3, "magnetic_order": "none", "covalent_groups_of_non_metals_per_formula_unit": {"C11H13N2O": 1}, "dimensions_of_bonding": 0, "is_polar": false, "nearest_neighbours_Å": {"H–O": 1.01, "H–N": 1.04, "C–H": 1.08, "C–O": 1.31, "C–N": 1.34, "C–C": 1.39, "H–Cl": 1.92}, "neighbours": {"C1, C2, C3, C4 and C5": "1 H at 1.08 to 1.09 Å and 2 C at 1.39 to 1.41 Å (C–C–C 120 to 121°)", "C6 and C9": "3 C at 1.40 to 1.49 Å", "C7": "3 H at 1.09 Å and 1 C at 1.49 Å", "C8": "1 N at 1.35 Å and 2 C at 1.40 and 1.46 Å", "C10": "1 O at 1.31 Å, 1 N at 1.34 Å and 1 C at 1.40 Å", "C11": "3 H at 1.09 Å and 1 N at 1.45 Å", "H1, H2, H3, H4, H5, H6, H7, H8, H9, H11 and H13": "1 C at 1.08 to 1.09 Å", "H10": "1 N at 1.04 Å, facing 1 Cl at 2.02 Å (N–H···Cl 168°)", "H12": "1 O at 1.01 Å, facing 1 Cl at 1.92 Å (O–H···Cl 165°)", "O": "1 H at 1.01 Å and 1 C at 1.31 Å", "N1": "1 H at 1.04 Å, 1 N at 1.35 Å and 1 C at 1.35 Å (N–N–C 109°)", "N2": "2 C at 1.34 and 1.45 Å and 1 N at 1.35 Å", "Cl": "1 H at 1.92 Å"}, "lowest_mixture_of_other_formulas": [{"formula": "C", "share_of_atoms": 0.357}, {"formula": "NH3·H2O", "space_group": "Pbca", "share_of_atoms": 0.25, "formation_energy_eV_per_atom": -0.675}, {"formula": "NH4Cl", "space_group": "P-43m", "share_of_atoms": 0.214, "formation_energy_eV_per_atom": -0.706, "structure_is_from": "the Materials Project"}, {"formula": "CH4", "space_group": "I-43m", "share_of_atoms": 0.179, "formation_energy_eV_per_atom": -0.258, "structure_is_from": "the Materials Project"}], "energy_above_that_mixture_meV_per_atom": 193}, "measured": ["Measured at an unlisted temperature: a = 7.348 Å, b = 8.642 Å, c = 9.832 Å, α = 103.70°, β = 109.61° and γ = 97.53° (Ebner et al., Organic & Biomolecular Chemistry, 2003; COD 7151471). The relaxed volume is 6.3% smaller. In the measured cell, the relaxed fractional coordinates put every atom but H within 0.23 Å of its measured place, and every H within 0.37 Å. A measured place of H is often rough, above all where it was found with X-rays, which hardly see H and put it too near the atom that it is bonded to.", "Measured: volume 9.93 Å³/atom (296 K, diffraction)."], "notes_on_the_results": {"notes": ["DFT reaches this structure both by itself and after a learned potential has taken the relaxation's first steps. No distortion of lower symmetry was looked for, except any that an order of spins or orbitals brings, so the crystal may be unstable against one.", "Its volume ends 6% smaller than in the measured structure from which it began. The calculation leaves out thermal and zero-point expansion.", "The strongest bonds, judged by their lengths, form separate C₁₁H₁₃ON₂ groups and single Cl atoms, and the shortest contact between those is H–Cl at 1.92 Å. Between atoms other than H it is O–Cl at 2.90 Å.", "No moments survive from a start with parallel spins.", "The band gap is direct, at the zone-boundary point k = (0.5, −0.5, 0). Here k is in the reciprocal axes of the conventional cell."]}, "run_times": {"relaxation_and_ground_state": ["The learned potential PET-MAD, first guess at the structure, which DFT may not use (56 atoms): 36 s on 4 vCPUs (Intel Xeon).", "r²SCAN+rVV10 single point, 2 runs (56 atoms, 18 k-points, spin-polarised): 11 to 13 s each on 16 vCPUs (AMD EPYC).", "r²SCAN+rVV10 relaxation, 5 runs (56 atoms): from 7 s (12 k-points, 2 steps) to 27 s (12 k-points, 15 steps) on 16 vCPUs (AMD EPYC), summing to 89 s.", "r²SCAN+rVV10 single point with band energies, 3 runs (56 atoms, 24 k-points): from 11 s (bands at 30 k-points) to 16 s (bands at 86 k-points) on 16 vCPUs (AMD EPYC), summing to 40 s.", "Together these used 43 vCPU-minutes."]}}